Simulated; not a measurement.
{"formula": "C14H10ClNO2", "space_group": "P-1", "property": "refractive index and optical absorption", "method": {"name": "r²SCAN+rVV10 by independent particles, moved to HSE06's gap, without excitons, local fields, phonons or spin–orbit coupling", "program": "dft", "known_error": "In our tests on three crystals of molecules or rare-gas atoms the refractive index was 6 to 9% too high, partly because their relaxed cells are denser than the measured ones."}, "notes": ["Local fields, which are strong in a molecule or a molecular ion, would lower the index most along its bonds, and can halve the birefringence, though they hardly changed a carbonate's.", "The onsets rest on HSE06's gap, which is too narrow in such crystals, and leave out excitons, which lower a real edge and so take back much of that error, or reverse it. In our two tests, that gap lay 0.3 and 0.4 eV above the measured edge of absorption.", "The remaining notes are on the crystal's structure and ground state.", "In a crystal of molecules, the gap in r²SCAN+rVV10 was typically 35 to 45% narrower than by G₀W₀ in our tests."], "values": {"refractive_index_at_long_wavelengths": 1.79, "electronic_permittivity": 3.21, "refractive_index_at_589_nm": 1.84, "refractive_index_at_589_nm_by_polarisation": {"at 33° from c": 1.68, "at 21° from b": 1.87, "at 49° from a": 1.96}, "birefringence_at_long_wavelengths": 0.254, "birefringence_at_589_nm": 0.28, "abbe_number": 23, "onset_of_direct_absorption_at_1_per_μm_eV": 4.74, "onset_above_band_gap_eV": 0.03, "onset_of_direct_absorption_at_10_per_μm_eV": 4.89, "direct_absorption_at_589_nm_per_μm": 0, "efficiency_of_an_ideal_solar_cell_0.5_μm_thick_by_direct_absorption_percent": 0.0}, "structure": {"cell": {"a": 5.725, "b": 8.587, "c": 12.289, "alpha": 76.83, "beta": 84.52, "gamma": 73.78}, "sites": [["C", "2i", 0.0147, 0.3574, 0.1638], ["C", "2i", 0.038, 0.0533, 0.6548], ["C", "2i", 0.0543, 0.1586, 0.5518], ["C", "2i", 0.0979, 0.3038, 0.8472], ["C", "2i", 0.1016, 0.5898, 0.2116], ["C", "2i", 0.1595, 0.4193, 0.2179], ["C", "2i", 0.154, 0.7295, 0.4965], ["C", "2i", 0.1795, 0.7838, 0.9117], ["C", "2i", 0.1874, 0.5322, 0.892], ["C", "2i", 0.1863, 0.9429, 0.2897], ["C", "2i", 0.2074, 0.0459, 0.1741], ["C", "2i", 0.2503, 0.3635, 0.8999], ["C", "2i", 0.3793, 0.7256, 0.4417], ["C", "2i", 0.3952, 0.8326, 0.3394], ["H", "2i", 0.1353, 0.1714, 0.853], ["H", "2i", 0.1413, 0.6469, 0.5769], ["H", "2i", 0.2019, 0.9675, 0.6921], ["H", "2i", 0.2299, 0.152, 0.5089], ["H", "2i", 0.1934, 0.9771, 0.1111], ["H", "2i", 0.2146, 0.6381, 0.2539], ["H", "2i", 0.3837, 0.0738, 0.1593], ["H", "2i", 0.4076, 0.2823, 0.9452], ["H", "2i", 0.4286, 0.1714, 0.7027], ["H", "2i", 0.4565, 0.36, 0.5211], ["O", "2i", 0.2438, 0.8915, 0.9396], ["O", "2i", 0.3048, 0.6197, 0.9378], ["N", "2i", 0.0174, 0.2013, 0.149], ["Cl", "2i", 0.4044, 0.291, 0.2956]], "relaxed_in": "r²SCAN+rVV10", "starting_structure": "a measured one from the Crystallography Open Database"}, "ground_state": {"method": "r²SCAN+rVV10", "program": "dft", "energy_above_hull_meV_per_atom": 255, "magnetic_order": "none"}, "notes_on_the_results": {"notes": ["Every transition is moved up by 0.78 eV, which makes the least direct gap 4.71 eV, as in HSE06. That is also its band gap.", "The transition across r²SCAN+rVV10's least direct gap, at Γ, is forbidden or nearly so: its Kane energy 2|p|²/m is under 0.01 eV. The first transition at that point whose mean Kane energy is 1 eV or more lies 0.21 eV higher.", "Some polarisation reaches 1 per μm at 4.72 eV, and at 5.08 eV all of them do, a spread of 0.35 eV. The first polarisation lies at 35° from a and the last at 34° from c, 87° apart.", "Up to 12 eV, the mean ε₂, smoothed by 0.1 eV, has peaks of 3.8 at 5.1 eV, 5.9 at 5.6 eV, 6.2 at 6.0 eV and 1.6 at 10.3 eV."]}, "run_times": {"this_property": ["HSE06 single point with band energies (56 atoms, 16 k-points, bands at 7 k-points): 45 s on 32 vCPUs (Intel Xeon).", "r²SCAN+rVV10 single point with independent-particle optics (56 atoms, 36 k-points, 226 bands, k·p interpolation between the k-points): 35 s on 16 vCPUs (Intel Xeon).", "r²SCAN+rVV10 single point with independent-particle optics (56 atoms, 36 k-points, 1 k-point for the optics, 85 empty bands): 34 s on 16 vCPUs (Intel Xeon).", "Together these used 42 vCPU-minutes."]}}